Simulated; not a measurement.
{"formula": "Tl2Mg3Cl8", "space_group": "C2/m", "property": "refractive index and optical absorption", "method": {"name": "r²SCAN+rVV10 by independent particles, moved to HSE06's gap, without excitons, local fields, phonons or spin–orbit coupling", "program": "dft", "known_error": "In our tests on 54 crystals with direct gaps over 1.2 eV, it missed the refractive index measured below the gap by 3% on average, while Abbe numbers were about a quarter too high, and absorption near the edge was often only half the measured."}, "notes": ["If p, d or f levels of Tl form a band edge, spin–orbit coupling mixes them, which can brighten a weak or forbidden transition, though not one that parity forbids, and can shrink the spread between polarisations.", "The onsets share the error of HSE06's gap. In our tests on ten halides of Tl or Pb, HSE06 without spin–orbit coupling missed the measured gap by 0.3 eV on average, either way.", "In our tests on five halides of Tl or Pb, HSE06's gap with the coupling was 0.4 to 1.0 eV narrower than the measured one.", "Coordinates of k are in the reciprocal axes of the conventional cell.", "The remaining notes are on the crystal's structure and ground state.", "Without spin–orbit coupling, the gap in r²SCAN+rVV10 of a halide of Tl or Pb is typically about 10% too narrow.", "With spin–orbit coupling a gap in r²SCAN+rVV10 is usually too narrow, so it needn't be nearer the real one than the gap without."], "caution": "Some of these results are doubtful; see the notes after them.", "values": {"refractive_index_at_long_wavelengths": 1.78, "electronic_permittivity": 3.17, "refractive_index_at_589_nm": 1.81, "refractive_index_at_589_nm_by_polarisation": {"along b": 1.79, "along c": 1.8, "perpendicular to the bc plane": 1.85}, "birefringence_at_long_wavelengths": 0.055, "birefringence_at_589_nm": 0.06, "abbe_number": 33, "onset_of_direct_absorption_at_1_per_μm_eV": 5.39, "onset_above_band_gap_eV": 0.26, "onset_of_direct_absorption_at_10_per_μm_eV": 5.61, "direct_absorption_at_589_nm_per_μm": 0, "efficiency_of_an_ideal_solar_cell_0.5_μm_thick_by_direct_absorption_percent": 0.0}, "structure": {"cell": {"a": 15.275, "b": 7.413, "c": 6.427, "beta": 106.9}, "sites": [["Tl", "4i", 0.266, 0, 0.836], ["Mg", "2a", 0, 0, 0], ["Mg", "4h", 0, 0.2594, 0.5], ["Cl", "4i", 0.0942, 0, 0.3963], ["Cl", "4i", 0.3968, 0, 0.5525], ["Cl", "8j", 0.0921, 0.2343, 0.8878]], "relaxed_in": "r²SCAN+rVV10", "starting_structure": "a calculated one from the Alexandria database"}, "ground_state": {"method": "r²SCAN+rVV10", "program": "dft", "energy_above_hull_meV_per_atom": 40, "magnetic_order": "none"}, "notes_on_the_results": {"notes": ["Every transition is moved up by 0.68 eV, which makes the least direct gap 5.36 eV, as in HSE06. The band gap in HSE06 is 5.12 eV, and without phonons nothing is absorbed between the two.", "The transition across r²SCAN+rVV10's least direct gap, at a point near k = (0.8, 0.33, −0.28), is weak: its Kane energy 2|p|²/m is 0.14 eV, as a mean over polarisations. The first transition at that point whose mean Kane energy is 1 eV or more lies 1.31 eV higher.", "Some polarisation reaches 1 per μm at 5.36 eV, and at 5.50 eV all of them do, a spread of 0.14 eV. The first polarisation lies at 17° from c and the last nearly perpendicular to the bc plane, 82° apart.", "Up to 12 eV, the mean ε₂, smoothed by 0.1 eV, has peaks of 1.9 at 5.9 eV, 4.5 at 7.4 eV and 4.3 at 11.5 eV.", "Spin–orbit coupling, which is left out, narrows the least direct gap by 0.39 eV, and may move the onsets by as much."]}, "run_times": {"this_property": ["HSE06 single point with band energies (13 atoms, 16 k-points, bands at 6 k-points): 16 s on 16 vCPUs (AMD EPYC).", "r²SCAN+rVV10 single point with independent-particle optics (13 atoms, 48 k-points, 119 bands, k·p interpolation between the k-points): 2.3 min on 4 vCPUs (Intel Xeon).", "r²SCAN+rVV10 single point with independent-particle optics (13 atoms, 48 k-points, 1 k-point for the optics, 36 empty bands): 63 s on 4 vCPUs (Intel Xeon).", "Together these used 18 vCPU-minutes."]}}